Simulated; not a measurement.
{"formula": "MnAu7", "space_group": "I4/mmm", "property": "magnetic moments under pressure", "method": {"name": "r²SCAN, from cells of slightly less and more volume with the shape and atoms relaxed, at 0 K", "program": "dft", "known_error": "In our tests of r²SCAN on three strongly magnetic metals, the net moment's fall with pressure was within 12% of the measured one in two of them, but three times too small in YFe₂, and in 29 crystals whose d ln m/d ln V was 1 or more, another meta-GGA found no magnetic order in half, and typically differed by a factor of two in the rest."}, "notes": ["The values leave out spin–orbit coupling.", "The remaining notes are on the crystal's structure and ground state.", "r²SCAN can give a metal moments that are too large, or that the real one lacks, and can choose the wrong order."], "caution": "The crystal's structure or ground state is in some doubt; see the notes after the results.", "structure": {"cell": {"a": 4.104, "c": 16.403}, "sites": [["Mn", "2a", 0, 0, 0], ["Au", "2b", 0, 0, 0.5], ["Au", "4e", 0, 0, 0.2519], ["Au", "8g", 0, 0.5, 0.1215]], "relaxed_in": "r²SCAN", "starting_structure": "a calculated one from the Alexandria database"}, "values": {"log_moment_slope_with_log_volume": 0.16, "hydrostatic_bulk_modulus_GPa": 147}, "ground_state": {"method": "r²SCAN", "program": "dft", "energy_above_hull_meV_per_atom": 7, "magnetic_order": "ferromagnetic", "kind_of_order_is_decided_in_this_method": false}, "notes_on_the_results": {"notes": ["With 2% less and more volume (steps of 0.02 in ln V), and the shape and atoms relaxed, in the same magnetic order, the pressure changes by +3.11 and −2.77 GPa, which is a bulk modulus of 147 GPa. Each 1% of volume changes a by 0.35% and c by 0.31%.", "The integral of the spin density's size, which is 0.62 μB per atom, changes by −0.33% when squeezed and by +0.31% when stretched, so d ln m/d ln V is 0.16. The net moment changes by −0.012 and +0.010 μB per formula unit.", "The remaining notes are on the crystal's structure and ground state.", "The magnetic order is undecided, since the lowest states are too close to rank with confidence."]}, "run_times": {"this_property": ["r²SCAN relaxation in a fixed cell, 7 runs (8 atoms, 675 k-points, spin-polarised): from 10 s (2 steps) to 19 s (3 steps) on 16 vCPUs (AMD EPYC), summing to 1.7 min."]}}